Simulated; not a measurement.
{"formula": "Sc3RuGa3Sn2", "space_group": "P-62m", "property": "Bader charges", "method": {"name": "r²SCAN, with Bader's analysis of the density", "program": "our DFT code", "known_error": "In our tests on over 100 crystals, our DFT code's and VASP's mean charges of an element differed by 0.01 e in the median, and by about 0.3 e at most, in perchlorates, where our DFT code's match a calculation with all the electrons."}, "notes": ["A Bader charge is not an oxidation state: in a salt it's usually smaller, and in an alloy it also counts how the atoms share the space.", "Our own script averages the atoms' charges, and gives any maximum of the density on a bond between two like atoms of a non-metal or metalloid to those atoms.", "Electrons between the atoms, as in an electride, count as an atom's unless the density has a maximum there.", "The values leave out spin–orbit coupling."], "structure": {"cell": {"a": 6.989, "c": 4.174}, "sites": [["Sc", "3f", 0.3849, 0, 0], ["Ru", "1a", 0, 0, 0], ["Ga", "3g", 0.7752, 0, 0.5], ["Sn", "2d", "1/3", "2/3", 0.5]], "relaxed_in": "r²SCAN", "starting_structure": "a calculated one from the Alexandria database"}, "values": {"mean_charges_e": {"Sc": 1.52, "Ru": -1.36, "Ga": -0.12, "Sn": -1.41}, "mean_basin_volumes_Å3": {"Sc": 12.3, "Ru": 22.4, "Ga": 18.0, "Sn": 31.6}}, "ground_state": {"method": "r²SCAN", "program": "our DFT code", "energy_above_hull_meV_per_atom": 35, "magnetic_order": "none"}, "run_times": {"this_property": ["Our DFT code, r²SCAN single point with Bader charges (9 atoms, 588 k-points): 29 s on 4 vCPUs (AMD EPYC)."]}}